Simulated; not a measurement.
{"formula": "Zr3NbC2N2", "space_group": "R-3m", "property": "electric field gradients and quadrupole couplings", "method": {"name": "r²SCAN", "program": "dft", "known_error": "In our tests on 74 crystals, 83 quadrupole couplings of various elements lay typically 10% from the measured ones, and within 25% four times in five, though small ones can be far off."}, "notes": ["The gradients are for atoms at rest. Vzz is the tensor's principal value of largest size. A coupling is the size of eQVzz/h, for the isotope's tabulated quadrupole moment Q (Stone, IAEA, INDC(NDS)-0833, 2021). A site's number counts its element's sites in the structure's order.", "At Zr1, Zr2, C and N, a coarser mesh of k-points may change the gradient by up to a quarter, or by 0.04 × 10²¹ V/m² where it is small."], "values": {"sites": {"Zr1": {"Vzz_1e21_V_per_m2": 0.09, "asymmetry": 0.0, "isotope": "91Zr", "quadrupole_coupling_size_MHz": 0.393, "highest_NQR_line_MHz": 0.118}, "Zr2": {"Vzz_1e21_V_per_m2": 1.04, "asymmetry": 0.0, "isotope": "91Zr", "quadrupole_coupling_size_MHz": 4.43, "highest_NQR_line_MHz": 1.33}, "Nb": {"Vzz_1e21_V_per_m2": -1.98, "asymmetry": 0.0, "Vzz_axis": "along c", "isotope": "93Nb", "quadrupole_coupling_size_MHz": 15.3, "highest_NQR_line_MHz": 2.55}, "C": {"Vzz_1e21_V_per_m2": 0.12, "asymmetry": 0.0}, "N": {"Vzz_1e21_V_per_m2": -0.2, "asymmetry": 0.0, "isotope": "14N", "quadrupole_coupling_size_MHz": 0.101, "highest_NQR_line_MHz": 0.076}}}, "structure": {"cell": {"a": 3.248, "c": 31.789}, "sites": [["Zr", "3a", 0, 0, 0], ["Zr", "6c", 0, 0, 0.248], ["Nb", "3b", 0, 0, 0.5], ["C", "6c", 0, 0, 0.1265], ["N", "6c", 0, 0, 0.3744]], "relaxed_in": "r²SCAN", "starting_structure": "a calculated one, made by putting other elements into a structure from the Materials Project or the Crystallography Open Database and relaxing it with the learned potential PET-OMat"}, "ground_state": {"method": "r²SCAN", "program": "dft", "energy_above_hull_meV_per_atom": 6, "magnetic_order": "none"}, "notes_on_the_results": {"notes": ["By Löwdin's projections, Nb's d orbitals hold 3.88 electrons, and dxy + dx²−y² − (dxz + dyz)/2 − dz² is −0.05, with z along the axis of Vzz. These counts move charge from anions to cations, so they compare only between sites with like neighbours, and to about 0.03 electron. A positive imbalance makes Vzz more positive, but uneven p orbitals, which aren't counted, often outweigh it."]}, "run_times": {"this_property": ["r²SCAN single point with electric field gradients (8 atoms, 5,292 k-points): 12 s on 16 vCPUs (AMD EPYC).", "r²SCAN single point with electric field gradients (8 atoms, 2,000 k-points): 14 s on 4 vCPUs (AMD EPYC).", "r²SCAN single point (8 atoms, 1,024 k-points): 13 s on 4 vCPUs (AMD EPYC).", "Together these used 5.0 vCPU-minutes."]}}